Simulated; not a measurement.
{"subject": "Segregation of Nb to the coincidence interface of Ru(0001) with Si-terminated 3C-SiC(111)", "series": ["Guests at the coincidence interface of Ru(0001) with Si-terminated 3C-SiC(111), in which the guest changes", "Nb at the interfaces of Ru (hcp), in which the other material or the faces that meet changes"], "method": "Plane-wave PAW r²SCAN, at a cutoff of 450 eV, with no spin–orbit coupling, zero-point energy or entropy. The periodic cell has 156 sites and one guest for every 0.76 nm² of the interface, 9.4 Å from its images. Its size is fixed, and its second interface, whose atoms are held, is 14.8 Å away across the Ru. The learned potential PET-MAD proposed forms at the interface from 19 starts. r²SCAN relaxed 4 of those forms, mostly the likeliest to be lowest. The perfect crystal, in a cell of 96 sites, was searched likewise. The starts had the guest both on sites and in holes, and an atom that it replaces goes to the perfect crystal. A guest beside a vacancy wasn't tried, and a large one may lie lower there. Nor was it tried on the sites of the SiC or inside that, where it may lie lower. Relaxations ran to 0.015 eV/Å, looser than the program's default, on 6 k-points with a Gaussian smearing of 0.25 eV. Each energy is a single point on 31 k-points, at a smearing of 0.15 eV, with a search for lower electronic states, extrapolated to no smearing. In those the program solves a few k-points and interpolates to the rest, which isn't its default, and the search's trials take a coarser mesh. The other cells' meshes are about as dense. The other methods are such single points on r²SCAN's lowest structures, scaled to their own volume of Ru: PBEsol (390 eV, lengths × 0.9954) and RPBE (390 eV, lengths × 1.0116). Neighbours are an element's atoms up to 1.25 times as far as its nearest. A segregation energy is a form's energy less that of the guest's lowest form in the perfect crystal, so a negative one means that the interface binds it. Whether the guest would dissolve or precipitate isn't tested.", "known_errors": "In our tests on 6 cases at interfaces, twice the area moved the lowest segregation energy by 0.04 eV on average (8% of the mean size, and at most 0.11 eV), and the change in the work of separation by 0.07 eV on average (8% of the mean size, and at most 0.18 eV). Harder searches on other potentials found a form over 0.05 eV lower, in the bulk or at the interface, in none of 20 random cases, and on the faces in 4 of 20. None of those tests had a compound wire or SiO2. ", "lab_check": "Too few measurements could be compared to pass or fail our segregation energies at interfaces. Against the only one, a loosely measured enthalpy at Al's interface with Al₂O₃, r²SCAN bound the guest too weakly, by 57% of the measured size.", "clean_interface": {"method": "r²SCAN", "surface_cells_of_wire_and_partner": [4, 3], "angle_between_their_shortest_lattice_vectors_deg": 30.0, "wire_strain_percent": 0, "partner_principal_strains_percent": [1.4, 1.4], "wire_thickness_A": 14.8, "partner_thickness_A": 10.3, "wire_atoms_in_a_full_layer": 12, "wire_atoms_added_at_the_interface": 0, "wires_outer_layers": [{"atoms": 12, "spacing_from_the_partners_first_layer_A": 2.27}], "pairs_across_the_interface": {"Ru-C": {"shortest_A": 2.71}, "Ru-Si": {"shortest_A": 2.44, "within_3.08_A": {"pairs_per_nm2": 23.7, "mean_A": 2.65}}}, "work_of_separation_J_m2": 4.11, "work_of_parting_one_layer_within_the_wire_J_m2": 5.15, "found_by": "learned potentials' searches over translations and the number of the wire's atoms, with the lowest forms relaxed in r²SCAN. The orientation and termination were chosen, and the interface was kept sharp."}, "in_the_perfect_crystal": [{"form": "in place of Ru", "r²SCAN": {"site_without_the_guest": {"neighbours": "12 Ru at a mean 2.67 Å", "Voronoi_volume_A3": 13.5}, "guest_to_neighbours_A": {"Ru": [2.67, 2.67, 2.67, 2.67, 2.68, 2.68, 2.74, 2.74, 2.74, 2.74, 2.74, 2.74]}, "guest_Voronoi_volume_A3": 14.0, "largest_move_of_the_host_A": 0.04, "guest_Bader_charge_e": 1.32}}], "at_the_interface": [{"form": "in place of Ru, 1.0 Å from the plane (the roomiest site)", "such_places_per_nm2": 3.95, "r²SCAN": {"site_without_the_guest": {"neighbours": "9 Ru at a mean 2.70 Å, 1 C at a mean 2.71 Å and 3 Si at a mean 2.86 Å", "Voronoi_volume_A3": 14.3}, "guest_to_neighbours_A": {"C": [2.47], "Ru": [2.68, 2.69, 2.69, 2.79, 2.79, 2.79, 2.87, 2.88, 2.88], "Si": [2.77, 2.77, 2.77]}, "guest_Voronoi_volume_A3": 14.7, "largest_move_of_the_host_A": 0.06, "guest_Bader_charge_e": 1.34, "segregation_energy_eV": -1.0}}, {"form": "in place of Ru, 3.2 Å from the plane", "such_places_per_nm2": 11.84, "r²SCAN": {"site_without_the_guest": {"neighbours": "12 Ru at a mean 2.66 Å", "Voronoi_volume_A3": 13.4}, "guest_to_neighbours_A": {"Ru": [2.57, 2.62, 2.71, 2.71, 2.71, 2.71, 2.72, 2.72, 2.72, 2.73, 2.73, 2.74]}, "guest_Voronoi_volume_A3": 13.9, "largest_move_of_the_host_A": 0.1, "guest_Bader_charge_e": 1.32, "segregation_energy_eV": -0.05}}, {"form": "in place of Ru, 3.2 Å from the plane (the tightest site)", "such_places_per_nm2": 3.95, "r²SCAN": {"site_without_the_guest": {"neighbours": "12 Ru at a mean 2.66 Å", "Voronoi_volume_A3": 13.2}, "guest_to_neighbours_A": {"Ru": [2.57, 2.57, 2.57, 2.71, 2.71, 2.71, 2.73, 2.74, 2.74, 2.74, 2.74, 2.74]}, "guest_Voronoi_volume_A3": 13.7, "largest_move_of_the_host_A": 0.07, "guest_Bader_charge_e": 1.32, "segregation_energy_eV": -0.01}}, {"form": "in place of Ru, 1.2 Å from the plane", "such_places_per_nm2": 11.84, "r²SCAN": {"site_without_the_guest": {"neighbours": "1 Si at a mean 2.44 Å and 9 Ru at a mean 2.67 Å", "Voronoi_volume_A3": 14.2}, "guest_to_neighbours_A": {"Ru": [2.61, 2.61, 2.61, 2.68, 2.7, 2.72, 2.75, 2.76, 2.79], "Si": [2.68, 3.27, 3.28], "C": [3.37, 3.39, 3.88, 4.08]}, "guest_Voronoi_volume_A3": 14.9, "largest_move_of_the_host_A": 0.35, "guest_Bader_charge_e": 1.23, "segregation_energy_eV": 0.32}}], "lowest_form": {"segregation_energy_eV": {"r²SCAN": -1.0, "PBEsol": -1.02, "RPBE": -0.91}, "agreement": "The methods agree on the sign. In r²SCAN, PBEsol and RPBE the interface binds the guest. They span 0.11 eV, or 11% of the largest."}, "structure": {"about": "The lowest form at the interface, relaxed in r²SCAN, in Å, from the guest outwards. The interface is normal to z.", "cell": [[8.113, 4.684, 0.0], [-8.113, 4.684, 0.0], [0.0, 0.0, 25.065]], "atoms": "Nb 0.00 0.00 0.00; C 0.00 0.00 2.47; Ru -1.33 -2.31 -0.33; Ru -1.33 2.31 -0.33; Ru 2.67 0.00 -0.33; Si -0.95 1.66 2.00; Si -0.96 -1.66 2.00; Si 1.92 -0.01 2.00; Ru 1.39 -2.39 -0.34; Ru -2.77 0.00 -0.34; Ru 1.39 2.40 -0.34; Ru 0.00 -1.55 -2.42; Ru -1.34 0.78 -2.42; Ru 1.35 0.78 -2.42; Ru -2.69 -1.56 -2.39; Ru 2.70 -1.55 -2.39; Ru 0.00 3.11 -2.39; Si -3.54 0.00 1.98; Si 1.77 3.07 1.98; Si 1.77 -3.07 1.98; C -2.71 1.56 2.69; C 2.71 1.57 2.70; C 0.00 -3.13 2.69; C 0.00 3.13 2.71; C -2.71 -1.56 2.70; C 2.71 -1.57 2.70; Si 0.00 0.00 4.46; Ru 0.00 0.00 -4.50; Ru 4.08 -2.30 -0.33; Ru 4.08 2.31 -0.33; Ru 4.07 0.79 -2.39; Ru -4.06 0.78 -2.41; Si 4.47 -1.61 1.98; Si 4.48 1.61 1.98; Ru -2.70 0.00 -4.52; Ru 1.36 -2.34 -4.52; Ru -1.35 -2.35 -4.52; Ru 1.35 2.35 -4.52; Ru -1.35 2.35 -4.52; Ru 2.72 0.00 -4.52; Ru -5.41 0.00 -0.19; Ru 5.41 0.00 -0.22; C -1.79 0.00 5.14; C 0.89 -1.55 5.14; C 0.90 1.55 5.14; Si -2.71 1.56 4.55; Si 0.00 -3.13 4.55; Si 2.71 1.56 4.55; Si -2.71 -1.56 4.56; Si 0.00 3.13 4.56; Si 2.71 -1.56 4.56; C -5.41 0.00 2.52; C 5.41 0.00 2.52; Ru 5.40 -1.55 -2.39; Ru -5.40 -1.55 -2.40; C -1.81 3.13 5.15; C -1.81 -3.14 5.15; C 3.62 0.00 5.15; Ru 0.01 -4.68 -4.51; Ru -4.05 2.34 -4.51; Ru -4.06 -2.34 -4.51; Ru 0.00 -1.56 -6.66; Ru -1.35 0.79 -6.66; Ru 1.36 0.78 -6.66; C -4.51 1.55 5.15; C -4.52 -1.55 5.15; Si -5.41 0.00 4.49; Si 5.41 0.00 4.49; Ru -5.41 0.00 -4.51; Ru 5.41 0.00 -4.51; Ru -6.75 0.78 -2.40; Ru 6.76 0.77 -2.39; Si -1.79 0.00 7.03; Si 0.90 -1.55 7.03; Si 0.90 1.55 7.03; Ru -2.70 -1.56 -6.64; Ru 2.71 -1.56 -6.64; Ru 0.00 3.12 -6.64; Si 7.27 -0.01 1.98; Ru -1.35 -3.90 -6.66; Ru 1.35 -3.90 -6.66; Ru 4.06 0.79 -6.66; Ru -4.05 0.78 -6.66; C -0.91 -1.58 7.65; C -0.91 1.58 7.65; C 1.82 0.00 7.65; Si -1.81 -3.13 7.04; Si -1.81 3.13 7.04; Si 3.62 0.00 7.04; Ru 8.07 0.00 -0.33; C -3.58 0.00 7.65; C 1.80 -3.10 7.65; C 1.79 3.11 7.65; Si -4.51 1.55 7.04; Si -4.51 -1.55 7.04; Ru 5.41 -1.56 -6.66; Ru -5.41 -1.56 -6.66; Ru 0.00 0.00 -8.77; C -7.19 0.00 5.15; C 4.50 -1.58 7.65; C 4.50 1.58 7.65; Ru -1.35 2.34 -8.80; Ru -1.35 -2.34 -8.80; Ru 2.70 0.00 -8.80; Ru 1.36 -2.34 -8.80; Ru -2.70 0.00 -8.80; Ru 1.35 2.35 -8.80; Si -0.89 -1.55 9.55; Si -0.90 1.55 9.55; Si 1.79 0.00 9.55; Ru -4.05 -2.34 -8.80; Ru 4.06 -2.34 -8.80; C 0.00 0.00 10.02; Si -7.20 0.00 7.04; Si -3.61 0.00 9.55; Si 1.81 -3.13 9.55; Si 1.81 3.13 9.55; Ru -5.41 0.00 -8.78; Ru 5.41 0.00 -8.78; C 7.23 0.00 7.65; C -2.70 1.56 10.20; C 0.00 -3.12 10.20; C 2.71 1.56 10.20; Si 4.51 1.55 9.55; Si 4.52 -1.55 9.55; C -2.70 -1.56 10.23; C 0.00 3.12 10.23; C 2.71 -1.56 10.23; Ru 0.00 -1.57 -10.92; Ru -1.36 0.78 -10.92; Ru 1.36 0.79 -10.92; Ru -2.70 -1.56 -10.92; Ru 2.71 -1.56 -10.92; Ru 0.00 3.12 -10.92; C -5.41 0.00 10.02; C 5.41 0.00 10.02; Ru -2.70 3.11 -10.92; Ru -1.34 -3.89 -10.92; Ru 4.05 0.79 -10.92; Ru -4.05 0.79 -10.92; Ru 1.34 -3.90 -10.92; Ru 2.71 3.11 -10.92; Si 7.20 0.00 9.55; Ru -8.11 0.00 -8.80; Ru 0.00 0.00 12.11; Ru -1.35 -2.34 12.06; Ru -1.35 2.34 12.06; Ru 2.70 0.00 12.06; Ru -2.71 0.00 12.06; Ru 1.35 -2.35 12.06; Ru 1.36 2.35 12.06; Ru 0.00 -4.68 12.06; Ru 4.06 2.34 12.06; Ru 4.06 -2.34 12.06; Ru -5.41 0.00 12.11; Ru 5.41 0.00 12.11"}, "run_times": ["relaxations with the learned potential PET-MAD, which propose the guest's sites, 2 runs (96 to 156 atoms): 211 to 284 s each on 16 vCPUs (AMD EPYC).", "r²SCAN relaxation, 10 runs (96 to 156 atoms): 79 to 1,647 s each on 8 vCPUs (AMD EPYC, AMD EPYC 9755, Intel Xeon).", "r²SCAN single point, with a search for lower electronic states, in the DFT code, 2 runs (96 atoms): 659 to 1,856 s each on 8 vCPUs (AMD EPYC, Intel Xeon).", "PBEsol stresses of the perfect crystal, for its lattice, in the DFT code (2 atoms): 13 s on 16 vCPUs (AMD EPYC).", "PBEsol single point, with a search for lower electronic states, in the DFT code, 2 runs (96 atoms): 336 to 377 s each on 8 vCPUs (AMD EPYC).", "RPBE stresses of the perfect crystal, for its lattice, in the DFT code (2 atoms): 13 s on 16 vCPUs (AMD EPYC).", "RPBE single point, with a search for lower electronic states, in the DFT code, 2 runs (96 atoms): 328 to 478 s each on 8 vCPUs (AMD EPYC).", "r²SCAN single point, with a search for lower electronic states, in the DFT code (156 atoms): 983 s on 16 vCPUs (AMD EPYC).", "r²SCAN single point, with a search for lower electronic states, in the DFT code, 4 runs (156 atoms): 43 to 48 s each on one H100.", "PBEsol single point, with a search for lower electronic states, in the DFT code (156 atoms): 26 s on one H100.", "PBEsol single point, with a search for lower electronic states, in the DFT code (156 atoms): 613 s on 16 vCPUs (Intel Xeon).", "RPBE single point, with a search for lower electronic states, in the DFT code (156 atoms): 31 s on one H100.", "RPBE single point, with a search for lower electronic states, in the DFT code (156 atoms): 522 s on 16 vCPUs (AMD EPYC)."]}